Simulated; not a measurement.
{"formula": "Y2V2O7", "space_group": "P-1", "property": "electric field gradients and quadrupole couplings", "method": {"name": "r²SCAN+U (U = 1 eV on V)", "program": "dft", "known_error": "In our tests on 74 crystals, none a known magnet or with a U, 83 quadrupole couplings lay typically 10% from the measured ones, but small ones can be far off, and in four salts with nearly degenerate d orbitals Fe's Mössbauer splittings were mostly 1.6 to 3 times too large."}, "notes": ["The gradients are for atoms at rest. Vzz is the tensor's principal value of largest size. A coupling is the size of eQVzz/h, for the isotope's tabulated quadrupole moment Q (Stone, IAEA, INDC(NDS)-0833, 2021). A site's number counts its element's sites in the structure's order.", "The gradients are those of the magnetic state, whose order, uneven filling of the orbitals or slight distortion can give a site a gradient or an asymmetry that the structure's symmetry forbids. Where it makes a site's atoms differ, the largest is given. An NQR line leaves out the hyperfine field of that order, which would split it.", "The remaining notes are on the crystal's structure and ground state.", "In our tests on oxides, the gap in r²SCAN with a U missed measured ones by 0.5 eV on average, and was about as often too wide as too narrow.", "r²SCAN+U can choose the wrong magnetic order, or give one to a crystal that really has none.", "With a U, an order of the d orbitals can distort a crystal far more than it really does."], "caution": "Some of these results are doubtful; see the notes after them.", "structure": {"cell": {"a": 5.787, "b": 7.261, "c": 8.158, "alpha": 82.98, "beta": 81.17, "gamma": 71.27}, "sites": [["Y", "2i", 0.1805, 0.3525, 0.3456], ["Y", "2i", 0.2016, 0.8407, 0.8437], ["V", "2i", 0.2325, 0.8354, 0.4417], ["V", "2i", 0.2865, 0.3072, 0.8994], ["O", "2i", 0.0521, 0.0851, 0.3514], ["O", "2i", 0.0947, 0.6436, 0.4252], ["O", "2i", 0.1118, 0.1436, 0.9347], ["O", "2i", 0.1259, 0.5468, 0.835], ["O", "2i", 0.4163, 0.3035, 0.08], ["O", "2i", 0.4439, 0.7974, 0.6032], ["O", "2i", 0.483, 0.7788, 0.2488]], "relaxed_in": "r²SCAN+U (U = 1 eV on V)", "starting_structure": "a calculated one from the Materials Project"}, "values": {"sites": {"Y1": {"Vzz_1e21_V_per_m2": 7.78, "asymmetry": 0.79}, "Y2": {"Vzz_1e21_V_per_m2": 7.36, "asymmetry": 0.82}, "V1": {"Vzz_1e21_V_per_m2": -5.49, "asymmetry": 0.44, "Vzz_axis": "towards a neighbouring O", "isotope": "51V", "quadrupole_coupling_size_MHz": 6.9, "highest_NQR_line_MHz": 1.45}, "V2": {"Vzz_1e21_V_per_m2": 1.36, "asymmetry": 0.48, "Vzz_axis": "at 87° to its shortest bond (to O)", "isotope": "51V", "quadrupole_coupling_size_MHz": 1.71, "highest_NQR_line_MHz": 0.358}, "O1": {"Vzz_1e21_V_per_m2": 1.67, "asymmetry": 0.44, "isotope": "17O", "quadrupole_coupling_size_MHz": 1.03, "highest_NQR_line_MHz": 0.3}, "O2": {"Vzz_1e21_V_per_m2": -3.45, "asymmetry": 0.39, "isotope": "17O", "quadrupole_coupling_size_MHz": 2.14, "highest_NQR_line_MHz": 0.623}, "O3": {"Vzz_1e21_V_per_m2": 2.61, "asymmetry": 0.6, "isotope": "17O", "quadrupole_coupling_size_MHz": 1.61, "highest_NQR_line_MHz": 0.457}, "O4": {"Vzz_1e21_V_per_m2": -2.95, "asymmetry": 0.85, "isotope": "17O", "quadrupole_coupling_size_MHz": 1.82, "highest_NQR_line_MHz": 0.495}, "O5": {"Vzz_1e21_V_per_m2": 2.59, "asymmetry": 0.73, "isotope": "17O", "quadrupole_coupling_size_MHz": 1.61, "highest_NQR_line_MHz": 0.444}, "O6": {"Vzz_1e21_V_per_m2": -3.13, "asymmetry": 0.23, "isotope": "17O", "quadrupole_coupling_size_MHz": 1.94, "highest_NQR_line_MHz": 0.574}, "O7": {"Vzz_1e21_V_per_m2": 1.55, "asymmetry": 0.71, "isotope": "17O", "quadrupole_coupling_size_MHz": 0.957, "highest_NQR_line_MHz": 0.266}}}, "ground_state": {"method": "r²SCAN+U", "program": "dft", "energy_above_hull_meV_per_atom": 79, "magnetic_order": "ferromagnetic", "kind_of_order_is_decided_in_this_method": false}, "notes_on_the_results": {"notes": ["By Löwdin's projections, V1's d orbitals hold 3.30 electrons, and dxy + dx²−y² − (dxz + dyz)/2 − dz² is −0.47, with z along the axis of Vzz; V2's d orbitals hold 3.24 electrons, and dxy + dx²−y² − (dxz + dyz)/2 − dz² is +0.04, with z along the axis of Vzz. These counts move charge from anions to cations, so they compare only between sites with like neighbours, and to about 0.03 electron. A positive imbalance makes Vzz more positive, but uneven p orbitals, which aren't counted, often outweigh it.", "Where the asymmetry is near 1, Vzz's sign and axis say little.", "The remaining notes are on the crystal's structure and ground state.", "The crystal's relaxation began in space group C2/m with 11 atoms in the primitive cell, and didn't keep that symmetry.", "Another structure of this formula, one from the Materials Project in space group Fd-3m, lies 39 meV per atom below the crystal.", "The magnetic order is undecided, since an order that lay near or below parallel spins in rougher runs has no final run on this structure.", "The electrons with a U may settle in several states, and this is the lowest that a search found in this cell."]}, "run_times": {"this_property": ["r²SCAN+U single point with electric field gradients (44 atoms, 72 k-points, spin-polarised): 3.3 min on 16 vCPUs (AMD EPYC).", "r²SCAN+U single point (44 atoms, 72 k-points, spin-polarised): 4.5 min on 16 vCPUs (AMD EPYC).", "Together these used 2.1 vCPU-hours."]}}